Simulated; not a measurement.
{"material": "amorphous SiO₂/largely crystalline HfO₂ with an oxide layer of Po", "family": "dipole layers between amorphous silica and largely crystalline hafnia", "design": {"dopant": "Po", "codopant": null, "share": 50}, "added_cations_1e14_per_cm2": {"Po": 7.26}, "method": "Learned potentials made this structure. NEP89 quenched the two films, and PET-MAD relaxed them, and then, with every mass set to 25 u, melted the middle of the stack at 5000 K, held it at 3200 K for 4.5 ps, cooled it to 1400 K in 9 ps and then to 100 K, and relaxed it. r²SCAN at 500 eV (PAW, Γ point, dipole correction) then relaxed it for up to 12 steps, towards 0.12 eV/Å. Atoms tagged 0 stayed where the potentials put them, and those tagged 2 moved as one body. The undoped stacks' and crystalline oxides' values were calculated beforehand in the DFT code, with the same PAW files. A threshold shift is the vacuum step of a blank, which is the same stack with a layer of HfO₂, less this stack's.", "check_against_measurements": "This method missed its check: for six elements, differences between mean shifts were 0.32 V off, where 0.25 was allowed and predicting no change gives 0.44. That supports a large change's direction, and not its size. The other quantities are unchecked. No measured shift was compared for Po.", "limits": "There is no silicon channel, gate metal or fixed charge, and the layer was put at the interface by hand. The potentials have no explicit long-range electrostatics. PET-MAD's energies favour large dipoles more than r²SCAN's do, so it probably exaggerates differences between layers. The slab's free faces can set its gap. The melt's height is fixed by an assumed volume for each oxide, which the added thickness mostly repeats.", "note": "This is one small glass. Its step scatters from glass to glass by 0.6 to 1.2 V, depending on the layer, so only the mean of many is a prediction. A state's shares are as the DFT code divides it among the atoms, and another division would give other shares.", "zero_of_the_shifts": "The blank only adds HfO₂ to HfO₂, which should shift nothing, yet its vacuum step lies 0.26 ± 0.05 V from that of the stack with no layer, for an unknown cause. So the zero of these shifts is unsure by about that much, and those from the blank were mostly more negative than the measured ones.", "threshold_shift_of_all_cells_V": {"mean": -0.785, "standard_error": 0.059, "cells": 126, "mean_from_the_stack_with_no_layer": -0.517}, "r2SCAN": {"vacuum_step_hafnia_less_silica_eV": -0.717, "slab_gap_eV": 3.4, "highest_filled_state_shares": {"Si": 0.0, "O": 0.85, "Hf": 0.04, "Po": 0.11}, "lowest_empty_state_shares": {"Si": 0.01, "O": 0.5, "Hf": 0.02, "Po": 0.46}, "threshold_shift_V": -1.148, "largest_force_left_eV_per_angstrom": 0.118, "dopants": {"Po": {"effective_coordination_number": 3.88, "oxygen_bond_angstrom": 2.095, "share_of_its_oxygens_on_Si": 0.3, "share_of_its_oxygens_on_Hf": 0.57}}, "Si_O_Si_bridges": 42, "oxygens_on_one_Si": 12, "O_O_bonds": 0}, "structure_from_the_learned_potentials": {"cell_angstrom": [10.5, 10.5, 30.0], "elements": "Si O O O O Si O Si O O O O O O O O Si O O O O Si Si O Si Si Si Si O O O O O O O O O Si O O O Si Si O O O Si O Si Si Si Si O O Si O O O O O O O Si Si O O Si Si O Si O O O O O O O Hf O O O O O O Hf Hf Hf Hf Hf Hf Hf O O Hf Hf Hf Hf Hf Hf Hf Hf Hf Hf O O O O O Hf O O O Hf O O Hf O O O O O O O O O O O O O Hf O O Hf O O O O O Hf O O O O O O Po O O O O Po O O O O Po O O O Po O Po O O O Po Po Po", "tags": "000001100110010111111111100010001000000110111110011101001001010011111110221112121112121112222121111112212212211121221112221222122211222211122112111111111111111111111111", "positions_angstrom": [[9.438, 1.567, 7.508], [3.667, 6.087, 7.668], [10.252, 8.343, 5.888], [7.912, 2.169, 7.661], [0.241, 3.894, 8.79], [9.782, 9.801, 11.721], [1.734, 2.636, 17.169], [0.986, 3.529, 7.416], [6.335, 0.138, 7.423], [5.304, 6.581, 11.892], [5.664, 0.081, 11.313], [3.45, 8.221, 9.191], [4.907, 9.695, 5.531], [1.904, 2.399, 10.315], [9.073, 8.654, 8.387], [4.942, 9.174, 18.279], [5.099, 5.424, 10.746], [5.118, 3.024, 14.813], [0.505, 5.286, 11.087], [6.887, 0.386, 13.739], [9.986, 5.961, 13.821], [6.881, 10.15, 12.298], [3.519, 6.382, 16.268], [3.7, 4.608, 10.628], [10.021, 4.87, 9.856], [6.342, 1.71, 7.778], [2.511, 9.424, 8.601], [1.383, 8.343, 6.091], [0.279, 2.785, 14.795], [2.467, 2.821, 7.538], [5.47, 8.047, 7.471], [5.261, 2.635, 6.962], [4.301, 2.229, 11.408], [9.355, 0.16, 6.728], [1.267, 4.969, 6.742], [10.402, 2.577, 6.652], [9.43, 6.233, 9.128], [3.481, 10.419, 5.943], [10.253, 1.352, 8.902], [1.876, 10.359, 9.707], [5.399, 6.289, 9.426], [2.72, 5.62, 6.421], [6.663, 10.053, 15.166], [8.802, 3.93, 10.365], [5.796, 1.865, 9.281], [6.506, 8.628, 12.684], [3.03, 3.192, 11.208], [7.583, 8.795, 6.143], [6.082, 9.27, 6.608], [5.674, 1.628, 10.85], [6.842, 7.196, 12.052], [9.043, 7.708, 9.731], [2.229, 6.995, 5.658], [0.16, 0.641, 11.363], [9.071, 9.065, 6.799], [2.196, 9.582, 5.372], [8.314, 3.956, 12.908], [1.453, 8.596, 7.697], [3.56, 4.339, 5.755], [7.695, 7.399, 10.666], [3.37, 10.364, 7.583], [10.055, 8.501, 10.749], [4.518, 7.212, 8.48], [3.714, 2.834, 6.442], [7.058, 2.166, 11.525], [6.367, 4.492, 11.019], [8.519, 5.251, 13.898], [7.672, 3.653, 11.467], [2.982, 4.852, 16.187], [0.92, 1.134, 10.025], [1.872, 6.244, 20.747], [3.457, 1.497, 5.512], [0.273, 9.899, 22.601], [3.778, 2.125, 22.809], [5.874, 0.554, 19.962], [9.135, 3.432, 20.972], [0.57, 1.15, 19.638], [7.276, 0.653, 24.19], [1.916, 3.517, 20.93], [7.272, 9.899, 22.603], [2.005, 8.94, 20.902], [5.736, 3.182, 17.251], [8.216, 4.756, 15.385], [5.524, 7.06, 24.621], [5.758, 7.218, 18.634], [3.776, 0.652, 24.188], [9.039, 7.19, 18.818], [7.35, 4.726, 20.387], [5.364, 2.311, 19.196], [2.025, 8.49, 23.085], [9.025, 3.244, 23.105], [9.023, 4.618, 24.574], [2.026, 1.803, 24.625], [9.219, 2.248, 19.273], [5.525, 8.49, 23.085], [2.104, 2.386, 19.22], [0.106, 9.91, 20.484], [3.766, 2.983, 16.364], [7.241, 9.693, 20.474], [1.809, 7.598, 19.014], [3.907, 9.868, 20.257], [7.274, 5.91, 24.2], [3.774, 5.91, 24.199], [2.473, 7.401, 17.025], [9.024, 7.059, 24.62], [5.523, 9.864, 24.552], [9.185, 2.482, 17.216], [2.022, 4.618, 24.574], [5.526, 3.242, 23.106], [2.299, 7.218, 12.236], [8.741, 0.5, 20.093], [2.516, 9.646, 18.668], [0.274, 5.909, 24.198], [0.218, 10.407, 15.868], [3.773, 4.65, 22.62], [0.276, 0.653, 24.188], [5.214, 9.293, 15.165], [5.519, 3.459, 20.919], [0.372, 6.168, 18.771], [0.274, 4.651, 22.619], [5.524, 4.618, 24.574], [7.275, 4.652, 22.619], [7.332, 3.01, 19.225], [0.275, 2.128, 22.81], [9.028, 9.862, 24.553], [2.023, 7.059, 24.619], [7.912, 9.033, 15.329], [3.775, 7.373, 22.804], [0.274, 7.373, 22.802], [9.025, 8.489, 23.086], [9.011, 5.949, 20.575], [9.022, 8.651, 21.022], [2.027, 3.242, 23.105], [9.026, 1.802, 24.627], [7.274, 7.373, 22.802], [7.277, 2.128, 22.811], [9.351, 7.383, 16.874], [7.413, 5.882, 18.604], [0.282, 4.958, 20.502], [5.528, 1.802, 24.628], [2.026, 9.865, 24.554], [0.268, 3.623, 18.958], [0.045, 8.698, 18.945], [3.77, 9.898, 22.6], [3.487, 1.302, 20.21], [3.613, 9.893, 16.894], [2.23, 9.324, 14.35], [8.234, 10.194, 11.442], [5.761, 6.033, 20.433], [3.546, 6.758, 14.644], [3.776, 5.221, 20.463], [2.345, 3.57, 12.606], [10.046, 9.587, 13.268], [3.738, 3.631, 18.706], [4.985, 6.517, 16.94], [1.399, 5.502, 12.933], [7.544, 6.366, 13.219], [4.021, 1.299, 17.66], [2.953, 1.404, 15.209], [6.941, 2.741, 15.661], [6.659, 0.703, 16.306], [1.197, 0.91, 14.332], [3.791, 7.071, 19.36], [5.484, 8.694, 20.968], [7.402, 8.473, 18.892], [0.111, 3.788, 16.572], [3.676, 8.352, 13.409], [9.879, 8.533, 15.285]]}, "structure_after_r2SCAN": {"cell_angstrom": [10.5, 10.5, 30.0], "elements": "Si O O O O Si O Si O O O O O O O O Si O O O O Si Si O Si Si Si Si O O O O O O O O O Si O O O Si Si O O O Si O Si Si Si Si O O Si O O O O O O O Si Si O O Si Si O Si O O O O O O O Hf O O O O O O Hf Hf Hf Hf Hf Hf Hf O O Hf Hf Hf Hf Hf Hf Hf Hf Hf Hf O O O O O Hf O O O Hf O O Hf O O O O O O O O O O O O O Hf O O Hf O O O O O Hf O O O O O O Po O O O O Po O O O O Po O O O Po O Po O O O Po Po Po", "tags": "000001100110010111111111100010001000000110111110011101001001010011111110221112121112121112222121111112212212211121221112221222122211222211122112111111111111111111111111", "positions_angstrom": [[9.438, 1.567, 7.508], [3.667, 6.087, 7.668], [10.252, 8.343, 5.888], [7.912, 2.169, 7.661], [0.241, 3.894, 8.79], [9.736, 9.776, 11.748], [1.53, 2.596, 17.275], [0.986, 3.529, 7.416], [6.335, 0.138, 7.423], [5.338, 6.485, 11.945], [5.624, 0.037, 11.266], [3.45, 8.221, 9.191], [4.907, 9.695, 5.531], [1.872, 2.382, 10.344], [9.073, 8.654, 8.387], [4.802, 9.139, 18.337], [5.086, 5.388, 10.756], [4.927, 3.056, 14.89], [0.427, 5.272, 11.119], [6.726, 0.364, 13.719], [9.992, 5.716, 14.05], [6.817, 10.117, 12.287], [3.325, 6.323, 16.355], [3.678, 4.581, 10.662], [9.996, 4.857, 9.851], [6.342, 1.71, 7.778], [2.511, 9.424, 8.601], [1.383, 8.343, 6.091], [0.081, 2.674, 14.914], [2.467, 2.821, 7.538], [5.47, 8.047, 7.471], [5.261, 2.635, 6.962], [4.275, 2.191, 11.415], [9.355, 0.16, 6.728], [1.267, 4.969, 6.742], [10.402, 2.577, 6.652], [9.43, 6.233, 9.128], [3.481, 10.419, 5.943], [10.253, 1.352, 8.902], [1.86, 10.355, 9.701], [5.362, 6.294, 9.459], [2.72, 5.62, 6.421], [6.459, 10.04, 15.147], [8.783, 3.896, 10.343], [5.769, 1.854, 9.272], [6.467, 8.589, 12.668], [3.006, 3.166, 11.239], [7.583, 8.795, 6.143], [6.082, 9.27, 6.608], [5.643, 1.594, 10.836], [6.848, 7.171, 12.032], [9.027, 7.702, 9.722], [2.229, 6.995, 5.658], [0.133, 0.604, 11.376], [9.071, 9.065, 6.799], [2.196, 9.582, 5.372], [8.248, 3.92, 12.891], [1.453, 8.596, 7.697], [3.56, 4.339, 5.755], [7.655, 7.404, 10.62], [3.37, 10.364, 7.583], [10.016, 8.487, 10.764], [4.518, 7.212, 8.48], [3.714, 2.834, 6.442], [7.03, 2.121, 11.51], [6.347, 4.427, 10.941], [8.45, 5.176, 13.929], [7.645, 3.61, 11.436], [2.766, 4.796, 16.229], [0.894, 1.115, 10.043], [1.646, 6.213, 20.804], [3.457, 1.497, 5.512], [0.053, 9.886, 22.701], [3.558, 2.112, 22.91], [5.646, 0.53, 20.051], [8.926, 3.411, 21.059], [0.358, 1.119, 19.727], [7.056, 0.64, 24.29], [1.715, 3.515, 21.026], [7.052, 9.886, 22.703], [1.796, 8.929, 20.993], [5.518, 3.165, 17.353], [7.934, 4.713, 15.364], [5.304, 7.046, 24.721], [5.548, 7.178, 18.752], [3.556, 0.638, 24.289], [8.834, 7.178, 18.932], [7.142, 4.713, 20.485], [5.148, 2.296, 19.312], [1.804, 8.477, 23.186], [8.805, 3.23, 23.206], [8.803, 4.604, 24.675], [1.806, 1.79, 24.725], [9.0, 2.222, 19.378], [5.305, 8.476, 23.186], [1.881, 2.372, 19.343], [-0.115, 9.883, 20.589], [3.556, 2.937, 16.428], [7.025, 9.677, 20.581], [1.611, 7.542, 19.085], [3.68, 9.836, 20.392], [7.054, 5.896, 24.3], [3.554, 5.897, 24.3], [2.254, 7.32, 17.094], [8.804, 7.045, 24.721], [5.303, 9.851, 24.653], [8.962, 2.453, 17.307], [1.802, 4.604, 24.674], [5.306, 3.228, 23.206], [2.242, 7.158, 12.321], [8.53, 0.476, 20.189], [2.35, 9.584, 18.725], [0.054, 5.896, 24.299], [0.067, 10.301, 15.953], [3.553, 4.636, 22.721], [0.055, 0.64, 24.289], [5.034, 9.245, 15.133], [5.281, 3.456, 21.016], [0.144, 6.12, 18.828], [0.054, 4.638, 22.719], [5.304, 4.605, 24.674], [7.055, 4.638, 22.72], [7.114, 2.984, 19.332], [0.055, 2.115, 22.91], [8.807, 9.849, 24.654], [1.803, 7.046, 24.719], [7.738, 9.056, 15.342], [3.555, 7.36, 22.904], [0.054, 7.359, 22.902], [8.805, 8.475, 23.186], [8.801, 5.941, 20.678], [8.804, 8.632, 21.113], [1.806, 3.229, 23.206], [8.806, 1.788, 24.728], [7.054, 7.359, 22.903], [7.057, 2.114, 22.911], [9.157, 7.426, 16.965], [7.224, 5.848, 18.69], [0.066, 4.94, 20.598], [5.308, 1.789, 24.728], [1.806, 9.851, 24.654], [0.05, 3.596, 19.039], [-0.139, 8.666, 19.057], [3.55, 9.885, 22.701], [3.261, 1.268, 20.301], [3.477, 9.869, 17.021], [2.129, 9.285, 14.404], [8.191, 10.185, 11.464], [5.556, 5.999, 20.524], [3.423, 6.724, 14.745], [3.567, 5.18, 20.588], [2.308, 3.539, 12.63], [9.967, 9.532, 13.292], [3.511, 3.631, 18.841], [4.773, 6.447, 17.061], [1.337, 5.432, 12.948], [7.695, 6.401, 13.145], [3.826, 1.275, 17.751], [2.755, 1.368, 15.303], [6.711, 2.748, 15.757], [6.375, 0.69, 16.276], [1.023, 0.835, 14.428], [3.586, 7.06, 19.465], [5.266, 8.67, 21.057], [7.195, 8.439, 19.014], [-0.086, 3.705, 16.672], [3.575, 8.302, 13.511], [9.669, 8.476, 15.353]]}, "run_times": ["melt and quench of 2 cells with the learned potential PET-MAD, 64 runs (168 atoms): 2,073 to 5,626 s each on 4 vCPUs (AMD EPYC, Intel Xeon).", "r²SCAN relaxation, 128 runs (168 atoms): 518 to 2,267 s each on 16 vCPUs (AMD EPYC, Intel Xeon).", "HSE06 single point, 4 runs (168 atoms): 678 to 897 s each on 16 vCPUs (AMD EPYC)."]}